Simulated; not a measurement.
{"formula": "Li2Cd3Br8", "space_group": "C2/m", "property": "effective masses", "method": {"name": "r²SCAN+rVV10 without spin–orbit coupling or phonons, as the bare bands' conductivity masses, averaged over each edge's carriers at 300 K", "program": "The DFT code and BoltzTraP2 26.3.1", "known_error": "In our tests against HSE06 with spin–orbit coupling, r²SCAN's mean masses were 8% off for the electrons of 12 semiconductors and 13% off for the holes of nine, which were mostly too light."}, "notes": ["A carrier's mass is the harmonic mean over directions.", "The distance to the next band is the least at one k-point, among the states within 0.1 eV of the edge.", "Coordinates of k are in the reciprocal axes of the conventional cell.", "The remaining notes are on the crystal's structure and ground state.", "The gap of a halide in r²SCAN+rVV10 is typically 25 to 35% too narrow, by our tests."], "values": {"electron_mass_mₑ": 0.33, "electron_masses_by_direction_mₑ": {"at 11° from c": 0.35, "across that direction": 0.32}, "electron_density_of_states_mass_mₑ": 0.32, "effective_density_of_conduction_states_at_300_K_per_cm3": 4.6e+18, "conduction_bottom_at": "Γ", "distance_to_the_next_conduction_band_eV": 0.66, "hole_mass_mₑ": 1.9, "hole_masses_by_direction_mₑ": {"at 19° from the normal to the bc plane": 0.91, "at 19° from c": 4.2, "along b": 4.9}, "hole_density_of_states_mass_mₑ": 5.2, "effective_density_of_valence_states_at_300_K_per_cm3": 2.9e+20, "valence_top_at": "zone-boundary point k = (0, 0, 0.5)", "distance_to_the_next_valence_band_eV": 0.0}, "structure": {"cell": {"a": 13.518, "b": 8.092, "c": 6.939, "beta": 110.42}, "sites": [["Li", "4i", 0.3335, 0, 0.8801], ["Cd", "2a", 0, 0, 0], ["Cd", "4h", 0, 0.2617, 0.5], ["Br", "4i", 0.1243, 0, 0.7475], ["Br", "4i", 0.3704, 0, 0.2602], ["Br", "8j", 0.1224, 0.2364, 0.2599]], "relaxed_in": "r²SCAN+rVV10", "starting_structure": "a calculated one from the Alexandria database"}, "ground_state": {"method": "r²SCAN+rVV10", "program": "dft", "energy_above_hull_meV_per_atom": 28, "magnetic_order": "none"}, "run_times": {"this_property": ["r²SCAN+rVV10 single point with band energies, 6 runs (13 atoms, 30 k-points): from 8 s (bands at 48 k-points) to 32 s (bands at 320 k-points) on 16 vCPUs, summing to 99 s.", "BoltzTraP2, band interpolation and Boltzmann transport (13 atoms, 8 bands, 678 irreducible k-points): 25 s on 4 vCPUs (AMD EPYC).", "Together these used 28 vCPU-minutes."]}}